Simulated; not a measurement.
{"formula": "HgIn2Te4", "space_group": "I-42m", "property": "the elastic constants, and the bulk, shear and Young's moduli, in HSE06+D3", "method": {"name": "small strains in HSE06, starting from the crystal as relaxed in HSE06+D3", "program": "dft", "run_in": "HSE06+D3", "as_run": ["The DFT code strained the relaxed crystal in HSE06+D3. Its stresses are corrected for a coarse k-mesh by runs of r²SCAN+rVV10."], "in_general": "The crystal is relaxed in HSE06, with D3 dispersion if its ground state is in HSE06+D3 or has layers, chains or molecules, and strained slightly along each independent direction, in its magnetic order. Each cell's atoms are relaxed on a coarse k-mesh, and r²SCAN's change of stress on a fine one corrects for that, except in magnetic, correlated or nearly gapless insulators. The moduli are Hill's means at 0 K. The DFT code relaxes the crystal and each strained cell's atoms, and gives the stresses. Our own scripts combine them and fit the constants.", "caveats": ["Two orderings of Hg and In have been reported. This is the one in I-42m, and the one in I-4 is calculated apart."]}, "notes": ["The DFT code strained the relaxed crystal in HSE06+D3. Its stresses are corrected for a coarse k-mesh by runs of r²SCAN+rVV10."], "structure": {"cell": {"a": 6.116, "c": 12.419}, "sites": [["Hg", "2a", 0, 0, 0], ["In", "4d", 0, 0.5, 0.25], ["Te", "8i", 0.283, 0.283, 0.1113]], "relaxed_in": "HSE06+D3", "starting_structure": "a guess, made by ordering Hg and In as in a defect stannite, in the cell of an entry of the Crystallography Open Database"}, "values": {"bulk_modulus_in_HSE06+D3_in_GPa": 34, "shear_modulus_in_HSE06+D3_in_GPa": 17, "Young's_modulus_in_HSE06+D3_in_GPa": 45}, "notes_on_the_results": {"notes": ["Elastic constants in GPa (atoms relaxed under strains of about 1%, x along a and y in the plane of a and b): C₁₁ = 49.1, C₁₂ = 32.1, C₁₃ = 25.0, C₃₃ = 46.1, C₄₄ = 22.7, C₆₆ = 29.7.", "A polycrystal, by Hill's mean: bulk modulus 34.1 GPa, shear modulus 17.4 GPa, Young's modulus 44.5 GPa, Poisson's ratio 0.28.", "Held at the hybrid's lattice and not its own, and with its atoms relaxed, r²SCAN+rVV10 gives a bulk modulus of 40.1 GPa and a shear modulus of 16.7 GPa."]}, "run_times": {"this_calculation": ["r²SCAN+rVV10 relaxation in a fixed cell for the elastic constants, 5 runs (7 atoms, 245 k-points): from 29 s (3 steps) to 2.3 min (6 steps) on 16 vCPUs, summing to 7.4 min.", "HSE06+D3 relaxation in a fixed cell for the elastic constants, 4 runs (7 atoms, 32 k-points): from 2.2 min (4 steps) to 4.8 min (3 steps) on 16 vCPUs, summing to 12 min.", "r²SCAN+rVV10 single point for the elastic constants, 7 runs (7 atoms): from 25 s (32 k-points) to 55 s (245 k-points) on 4 vCPUs, summing to 4.2 min.", "r²SCAN+rVV10 single point for the elastic constants (7 atoms, 245 k-points): 9 s on 16 vCPUs (AMD EPYC).", "Together these used 5.6 vCPU-hours."]}}